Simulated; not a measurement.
{"formula": "Rb3KCe2Se6", "space_group": "C2/m", "property": "electric field gradients and quadrupole couplings", "method": {"name": "r²SCAN+rVV10", "program": "dft", "known_error": "In our tests on 74 crystals, 83 quadrupole couplings of various elements lay typically 10% from the measured ones, and within 25% four times in five, though small ones can be far off."}, "notes": ["The gradients are for atoms at rest. Vzz is the tensor's principal value of largest size. A coupling is the size of eQVzz/h, for the isotope's tabulated quadrupole moment Q (Stone, IAEA, INDC(NDS)-0833, 2021). A site's number counts its element's sites in the structure's order.", "Spin–orbit coupling is left out, which can move the gradients at and beside Ce. In our tests it moved some heavy elements' by next to nothing, and Bi's in Bi₂Se₃ by over half.", "The remaining notes are on the crystal's structure and ground state.", "r²SCAN leaves the 4f electron of trivalent Ce at the Fermi level, which can make an insulator a metal. A partly filled 4f shell has several states in r²SCAN, and a calculation can end in one that is up to 0.1 eV per atom above the lowest."], "caution": "Some of these results are doubtful; see the notes after them.", "values": {"sites": {"Rb1": {"Vzz_1e21_V_per_m2": 6.83, "asymmetry": 0.76, "isotope": "87Rb", "quadrupole_coupling_size_MHz": 22.0, "highest_NQR_line_MHz": 12.0}, "Rb2": {"Vzz_1e21_V_per_m2": 3.73, "asymmetry": 0.93, "isotope": "87Rb", "quadrupole_coupling_size_MHz": 12.1, "highest_NQR_line_MHz": 6.84}, "K": {"Vzz_1e21_V_per_m2": 1.87, "asymmetry": 0.72, "Vzz_axis": "at 76° to its shortest bond (to Se)", "isotope": "39K", "quadrupole_coupling_size_MHz": 2.73, "highest_NQR_line_MHz": 1.48}, "Ce": {"Vzz_1e21_V_per_m2": 8.01, "asymmetry": 0.75}, "Se1": {"Vzz_1e21_V_per_m2": -2.68, "asymmetry": 0.07}, "Se2": {"Vzz_1e21_V_per_m2": -0.89, "asymmetry": 0.85}, "Se3": {"Vzz_1e21_V_per_m2": 1.5, "asymmetry": 0.75}}}, "structure": {"cell": {"a": 20.059, "b": 4.367, "c": 9.419, "beta": 106.6}, "sites": [["Rb", "2a", 0, 0, 0], ["Rb", "4i", 0.3455, 0, 0.6679], ["K", "2c", 0, 0, 0.5], ["Ce", "4i", 0.3329, 0, 0.1691], ["Se", "4i", 0.1729, 0, 0.635], ["Se", "4i", 0.1797, 0, 0.0496], ["Se", "4i", 0.4729, 0, 0.2401]], "relaxed_in": "r²SCAN+rVV10", "starting_structure": "a calculated one from the Alexandria database"}, "ground_state": {"method": "r²SCAN+rVV10", "program": "dft", "energy_above_hull_meV_per_atom": 22, "magnetic_order": "none"}, "notes_on_the_results": {"notes": ["Where the asymmetry is near 1, Vzz's sign and axis say little.", "The remaining notes are on the crystal's structure and ground state.", "At its size, the gap in r²SCAN+rVV10 is typically 20 to 40% too narrow, by our tests, and can be under half the real one.", "Its Ce comes out tetravalent, with no moment, which is doubtful in a compound without N, O, F or Cl: in our tests Ce was trivalent in all 30 such compounds that had a gap and a measured structure, though most of their formulas ask for that. So the real crystal, if it exists, may have moments on Ce, and then a narrower gap or none, whatever the method's usual error."]}, "run_times": {"this_property": ["r²SCAN+rVV10 single point with electric field gradients (12 atoms, 108 k-points): 47 s on 16 vCPUs (Intel Xeon)."]}}